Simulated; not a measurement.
{"formula": "Y2AuAs", "space_group": "Cmcm", "property": "Bader charges", "method": {"name": "r²SCAN, with Bader's analysis of the density", "program": "our DFT code", "known_error": "In our tests on over 100 crystals, our DFT code's and VASP's mean charges of an element differed by 0.01 e in the median, and by about 0.3 e at most, in perchlorates, where our DFT code's match a calculation with all the electrons."}, "notes": ["A Bader charge is not an oxidation state: in a salt it's usually smaller, and in an alloy it also counts how the atoms share the space.", "Our own script averages the atoms' charges, and gives any maximum of the density on a bond between two like atoms of a non-metal or metalloid to those atoms.", "Electrons between the atoms, as in an electride, count as an atom's unless the density has a maximum there.", "The values leave out spin–orbit coupling."], "structure": {"cell": {"a": 4.01, "b": 23.508, "c": 4.17}, "sites": [["Y", "4c", 0, 0.0695, 0.25], ["Y", "4c", 0, 0.3125, 0.25], ["Au", "4c", 0, 0.4555, 0.25], ["As", "4c", 0, 0.1896, 0.25]], "relaxed_in": "r²SCAN", "starting_structure": "a calculated one from the Alexandria database"}, "values": {"mean_charges_e": {"Y": 1.78, "Au": -1.67, "As": -1.89}, "mean_basin_volumes_Å3": {"Y": 16.0, "Au": 32.6, "As": 33.6}}, "ground_state": {"method": "r²SCAN", "program": "our DFT code", "energy_above_hull_meV_per_atom": 52, "magnetic_order": "none"}, "run_times": {"this_property": ["Our DFT code, r²SCAN single point with Bader charges (8 atoms, 480 k-points): 29 s on 4 vCPUs (AMD EPYC)."]}}